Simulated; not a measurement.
{"conductor": "MoP (WC type)", "boundary": "(10-15) twin boundary", "disorientation_deg": 65, "series": ["The resistance of grain boundaries in MoP (WC type): twins by 180° on planes through [1-210]", "The resistance of the (10-15) twin boundary in WC type conductors"], "method": "Landauer transmission at zero bias between two semi-infinite perfect crystals, from plane-wave PAW DFT in our DFT code, in r²SCAN, PBEsol and LAK (the meta-GGA of Lebeda, Aschebrock and Kümmel), all on one structure. The junction's potential comes from a slab of 176 atoms, with about 15 Å or more of each crystal, k-points that span 57 Å or more, Fermi–Dirac occupations at 300 K and no search for lower electronic states. Each crystal's potential comes from a bulk run of its own. The plane waves fade out smoothly around 450 eV in r²SCAN, 300 eV in PBEsol and 570 eV in LAK. The conductance per area, G, is averaged over the electrons' energies at 300 K, with the atoms at rest, and is summed over 343 inequivalent k-points in r²SCAN, on a fixed mesh of 36×36. With G₁ and G₂ the perfect crystals' ballistic conductances, the specific resistance is 1/G − (1/G₁ + 1/G₂)/2, a formula that takes the arriving electrons' directions to be randomised. 1 fΩ m² is 10⁻¹⁵ Ω m². In r²SCAN, PBEsol and LAK we left out the program's second self-consistent run, at 300 K and on refined k-points.", "structure_found_by": "The clean boundary is flat, ordered and at 0 K. 3,883 trials on interatomic potentials, ranked by the learned potential PET-MAD, proposed its forms, at the crystal's own composition. r²SCAN relaxed the best in a periodic bicrystal, whose boundaries are about 12 Å apart, and this is the lowest that ended soundly, or the simplest that ties with it. It was then set between two perfect crystals at r²SCAN's lattice, which were held at the offset of that bicrystal's grains, and r²SCAN relaxed the 25 Å between them again, in a slab with about 7 Å or more of each.", "tests": "On 15 ordered grain boundaries in 11 conductors, 25 Å of each crystal in the slab changed the resistance by at most 0.5%. Relaxing a region about 10 Å thicker around each of those boundaries changed its resistance by at most 2%. As a second code, SIESTA with TBtrans repeated 200 of our smaller ordered boundaries in PBEsol, on the same structures and by the same formula. Of those, 95 had a guest, and 183 were drawn at random. It gave no result on 2 more. Our DFT code's whole resistance differed from SIESTA's by a median 1.3%, and by at most 20%.", "lab_check": "We found no usable measurement of the resistance of a boundary or fault in such a compound. On elemental metals' clean boundaries this method missed its lab check, as in earlier studies, since real polycrystals resisted up to several times as much.", "doubts": ["Some of these results are doubtful; see the notes after them."], "results": {"r²SCAN": {"specific_resistance_fOhm_m2": 1.79, "conductance_per_fOhm_m2": 0.3173, "perfect_crystal's_ballistic_conductance_per_fOhm_m2": 0.733, "percent_of_channels_reflected": 56.7, "change_in_the_resistance_on_every_other_k_point_percent": -0.3}, "PBEsol": {"specific_resistance_fOhm_m2": 1.73, "conductance_per_fOhm_m2": 0.3258, "perfect_crystal's_ballistic_conductance_per_fOhm_m2": 0.749, "percent_of_channels_reflected": 56.5, "change_in_the_resistance_on_every_other_k_point_percent": -1.0}, "LAK": {"specific_resistance_fOhm_m2": 1.85, "conductance_per_fOhm_m2": 0.3086, "perfect_crystal's_ballistic_conductance_per_fOhm_m2": 0.719, "percent_of_channels_reflected": 57.1, "program's_estimate_of_the_k_sum's_error_in_the_conductance_percent": 0.7}}, "range_across_methods_as_percent_of_their_mean": 6.5, "resistivity_that_one_such_boundary_across_a_line_every_10_nm_would_add_uOhm_cm": {"r²SCAN": 17.9, "PBEsol": 17.3, "LAK": 18.5}, "copper_calculated_likewise": {"boundary": "Σ5 (210)[001] symmetric tilt boundary", "specific_resistance_fOhm_m2": {"r²SCAN": 0.142, "PBEsol": 0.14, "LAK": 0.146}, "this_boundary's_over_that": {"r²SCAN": 13, "PBEsol": 12, "LAK": 13}}, "the_boundary": {"about": "In r²SCAN, for the clean boundary in the periodic bicrystal. A bond joins unlike atoms within 3.07 Å. An atom is disturbed if its neighbours lie, as a root mean square, over a tenth of the shortest bond from their places in either grain.", "lattice_constants_A": [3.235, 3.235, 3.181], "energy_J_m2": 1.748, "excess_volume_A3_per_A2": 0.3, "repeat's_area_A2": 46.5, "the_boundary's_plane_is": "no mirror or glide plane", "disturbed_atoms_per_nm2": 40.9, "net_bonds_missing_per_nm2": 15.1, "shortest_distances_A": {"bicrystal": {"Mo–Mo": 2.73, "Mo–P": 2.35, "P–P": 2.29}, "bulk": {"Mo–Mo": 3.18, "Mo–P": 2.45, "P–P": 3.18}}}, "its_electrons": {"method": "r²SCAN", "percent_reflected_at_0.15_eV_below_the_Fermi_level_at_it_and_0.15_eV_above": [59, 57, 56], "least_and_most_Bader_charge_e": {"between_the_crystals": {"P": [-1.02, -0.57], "Mo": [0.53, 0.87]}, "in_the_lower_crystal": {"P": -0.82, "Mo": 0.81}}}, "structure": {"repeat_in_the_plane_A": [[3.2352, 0.0, 0.0], [-1.6176, 14.3657, 0.0]], "lower_crystal": {"fills_the_heights_below_A": -0.469, "vectors_A": [[-3.2352, 0.0, 0.0], [1.6176, -14.3657, 0.0], [-1.6176, 2.7322, 0.6205]], "atoms_A": [["Mo", -0.809, 12.807, 6.098], ["P", -2.426, 13.366, 7.856]]}, "atoms_between_A": [["P", 2.426, 6.586, -0.213], ["Mo", -0.809, 14.205, -0.103], ["P", 0.809, 9.317, 0.417], ["Mo", 2.426, 2.57, 0.508], ["P", -0.809, 12.03, 1.042], ["Mo", 0.809, 5.32, 1.122], ["P", 2.426, 0.384, 1.648], ["Mo", -0.809, 8.062, 1.76], ["P", 0.809, 3.131, 2.246], ["Mo", 0.809, 10.782, 2.401], ["P", 2.426, 5.889, 2.876], ["Mo", -0.809, 13.491, 3.007], ["P", 0.809, 8.623, 3.541], ["Mo", 2.426, 1.847, 3.592], ["P", -0.809, 11.332, 4.183], ["Mo", 0.809, 4.605, 4.184], ["P", 0.809, 14.033, 4.77], ["Mo", -0.809, 7.361, 4.858], ["P", 0.809, 2.405, 5.311], ["Mo", 0.809, 10.093, 5.542], ["P", 2.426, 5.177, 5.92], ["Mo", -0.809, 12.801, 6.148], ["Mo", 2.426, 1.144, 6.7], ["P", 0.809, 7.927, 6.64], ["Mo", 0.809, 3.878, 7.209], ["P", -0.809, 10.644, 7.343], ["P", 0.809, 13.372, 7.934], ["Mo", 2.426, 6.61, 7.916], ["P", 0.809, 1.713, 8.412], ["Mo", 0.809, 9.404, 8.712], ["P", 2.426, 4.403, 8.907], ["Mo", -0.809, 12.116, 9.292], ["P", 0.809, 7.162, 9.652], ["Mo", 2.426, 0.569, 9.908], ["Mo", 0.809, 3.19, 10.226], ["P", -0.809, 9.942, 10.515], ["Mo", 2.426, 5.677, 10.914], ["P", 0.809, 12.789, 11.039], ["P", 0.809, 1.036, 11.741], ["P", -0.809, 7.834, 12.036], ["Mo", 2.426, 2.763, 12.37], ["Mo", -0.809, 11.58, 12.438], ["P", 0.809, 4.812, 12.502], ["Mo", 0.809, 9.025, 13.32], ["P", -0.809, 14.013, 13.579], ["Mo", 2.426, 6.254, 13.924], ["P", 0.809, 11.226, 14.266], ["Mo", 0.809, 3.633, 14.563], ["P", -0.809, 8.438, 15.015], ["Mo", 2.426, 0.844, 15.005], ["Mo", -0.809, 12.488, 15.626], ["P", 0.809, 5.747, 15.65], ["Mo", 0.809, 9.765, 16.327], ["P", 2.426, 2.998, 16.225], ["P", 0.809, 0.285, 16.761], ["Mo", 2.426, 7.009, 16.996], ["P", 0.809, 11.934, 17.41], ["Mo", 0.809, 4.273, 17.61], ["P", -0.809, 9.206, 18.079], ["Mo", 2.426, 1.529, 18.168], ["P", 0.809, 6.456, 18.738], ["Mo", -0.809, 13.195, 18.764], ["P", 2.426, 3.709, 19.336], ["Mo", 0.809, 10.473, 19.42], ["P", 0.809, 0.989, 19.924], ["Mo", -0.809, 7.736, 20.062], ["P", 0.809, 12.638, 20.546], ["Mo", 0.809, 4.986, 20.685], ["P", -0.809, 9.914, 21.186], ["Mo", 2.426, 2.244, 21.287], ["P", 0.809, 7.171, 21.818], ["Mo", -0.809, 13.894, 21.896], ["P", 2.426, 4.427, 22.428], ["Mo", 0.809, 11.172, 22.525], ["P", 0.809, 1.698, 23.042], ["Mo", -0.809, 8.44, 23.151], ["P", 0.809, 13.341, 23.667], ["Mo", 0.809, 5.695, 23.771], ["P", -0.809, 10.613, 24.294], ["Mo", 2.426, 2.962, 24.386]], "upper_crystal": {"fills_the_heights_above_A": 24.648, "vectors_A": [[3.2352, 0.0, 0.0], [-1.6176, 14.3657, 0.0], [1.6176, -2.7322, 0.6205]], "atoms_A": [["Mo", 2.426, 1.559, 18.185], ["P", 4.044, 1.0, 19.943]]}}, "notes_on_the_results": {"doubts": ["Few or none of the search's random starts led straight to this form, so a lower one may well exist.", "In the transmission's longer slab r²SCAN leaves a force of 0.12 eV/Å on a relaxed atom."]}, "run_times": ["r²SCAN relaxation between two leads, in our DFT code (124 atoms): 20 s on one H100.", "r²SCAN transmission in our DFT code (176 atoms): 152 s on one H100.", "PBEsol transmission in our DFT code (176 atoms): 144 s on one H100.", "LAK transmission in our DFT code (176 atoms): 168 s on one H100."]}